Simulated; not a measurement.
{"formula": "GeSi7O16", "space_group": "P3_121", "property": "second-order optical susceptibility", "method": {"name": "r²SCAN perturbation theory to third order, for the electrons at low frequency with the ions held", "program": "The DFT code, with our own scripts for the figures over directions", "known_error": "In our tests on 17 crystals with gaps over 1.5 eV in r²SCAN, a main entry was typically 15% from the one measured with infrared light and at worst 3 times it, in NaNO₂, and small entries were far rougher."}, "notes": ["The response has local fields but no excitons, and keeps r²SCAN's own gap, which is about 6.1 eV on its k-mesh, though a mesh can miss the band edges.", "d is half of χ⁽²⁾, in Voigt's notation with x along a and z along c. Symmetry, and Kleinman's at low frequency, gives the entries that aren't listed, and all change sign in the inverted crystal.", "A powder's d is Kurtz and Perry's root mean square over orientations, which ignores phase matching. The largest d is a size, without its sign.", "Miller's ratio is the powder's d over the cube of the mean linear susceptibility.", "The remaining notes are on the crystal's structure and ground state.", "The gap in r²SCAN is typically 20 to 30% too narrow, by our tests."], "structure": {"cell": {"a": 9.863, "c": 10.869}, "sites": [["Ge", "3a", 0.2342, 0, "1/3"], ["Si", "3a", 0.7353, 0, "1/3"], ["Si", "3b", 0.236, 0, "5/6"], ["Si", "3b", 0.7286, 0, "5/6"], ["Si", "6c", 0.2319, 0.5015, 0.3364], ["Si", "6c", 0.2345, 0.501, 0.8372], ["O", "6c", 0.0569, 0.8515, 0.28], ["O", "6c", 0.0657, 0.3689, 0.7857], ["O", "6c", 0.0721, 0.3667, 0.2747], ["O", "6c", 0.0735, 0.8663, 0.7739], ["O", "6c", 0.1336, 0.7057, 0.6092], ["O", "6c", 0.1417, 0.7081, 0.1136], ["O", "6c", 0.2057, 0.6379, 0.3937], ["O", "6c", 0.2106, 0.6373, 0.8961]], "relaxed_in": "r²SCAN", "starting_structure": "an ordered model of a disordered alloy, made by putting other elements into a structure from the Materials Project or the Crystallography Open Database and relaxing it with the learned potential PET-OMat"}, "values": {"powder_d_pm_per_V": 0.33, "largest_d_with_pump_and_harmonic_polarised_alike_pm_per_V": 0.48, "light_polarised_for_that_d": "along a", "d_pm_per_V": {"d11": 0.48}, "refractive_indices_for_light_polarised": {"across c": 1.56, "along c": 1.569}, "miller_ratio_pm_per_V": 0.109}, "ground_state": {"method": "r²SCAN", "program": "dft", "energy_above_hull_meV_per_atom": 13, "magnetic_order": "none"}, "run_times": {"this_property": ["r²SCAN DFPT Raman tensors and χ⁽²⁾ with their ground state (72 atoms, 2×2×2 k-mesh, further k-points of its own for the field's response): 3.8 min on 16 vCPUs (AMD EPYC)."]}}